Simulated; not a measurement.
{"formula": "YSn2Se4", "space_group": "Cmcm", "property": "orbital make-up of the electronic states", "method": {"name": "r²SCAN+rVV10, with Löwdin's projections of the states", "program": "our DFT code", "known_error": "In our tests on 61 crystals, our DFT code and VASP agreed within 0.05 eV on a centre and 1 point on a share nine times in ten, but another choice of orbitals often changes a share by 10 to 60% of itself, and typically moves a centre by 0.1 eV, or by 0.3 for an early metal's d and 0.7 for a metal's p."}, "notes": ["Our DFT code projects the states on free atoms' orbitals, made orthogonal by Löwdin's method, and our own script averages over energy, so counts and shares are approximate.", "A shell's centre is the mean energy of the middle 80% of its filled states, over all its element's atoms, and its marks are the means around their 10% and 90% points. Its count includes its share of the bonds, so a formally empty shell has one too.", "Energies are from the Fermi level, and states are counted down to −17 eV. A shell may have gaps between its marks, so its centre is a mean and needn't be a level. Weight in a distant band can pull a mark far out, and the centre too.", "Densities of states are of both spins, and are converged to about 5%, except beside narrow peaks and in dips. Those at the Fermi level are averaged over about 0.1 eV, so beside a steep edge they take in its tail.", "The rest of the states lies in shells that aren't named, such as most elements' outer s, or in no orbital, as between the atoms. Most metals' empty p shells aren't projected on, so their neighbours' counts and shares take in part of that weight.", "The d shell of Y is wide enough to take in part of the neighbours' states, so its weight in the filled states and at the Fermi level can be too high.", "These states are calculated without spin–orbit coupling, which would split Se 4p and Sn 5p."], "structure": {"cell": {"a": 3.952, "b": 13.531, "c": 13.739}, "sites": [["Y", "4c", 0, 0.1124, 0.25], ["Sn", "8f", 0, 0.3672, 0.0665], ["Se", "4a", 0, 0, 0], ["Se", "4c", 0, 0.4627, 0.25], ["Se", "8f", 0, 0.2841, 0.626]], "relaxed_in": "r²SCAN+rVV10", "starting_structure": "a calculated one from the Alexandria database"}, "values": {"filled_shells": {"Y 4d": {"electrons_per_atom": 1.8, "centre_eV": null, "lower_mark_eV": null, "upper_mark_eV": -0.8}, "Sn 5s": {"electrons_per_atom": 1.7, "centre_eV": -6.05, "lower_mark_eV": -10.1, "upper_mark_eV": -0.4}, "Sn 5p": {"electrons_per_atom": 1.8, "centre_eV": null, "lower_mark_eV": null, "upper_mark_eV": -2.0}, "Se 4p": {"electrons_per_atom": 4.6, "centre_eV": -2.95, "lower_mark_eV": -5.7, "upper_mark_eV": -1.1}}, "states_at_the_fermi_level_per_eV_per_atom": 0.35, "mean_states_per_eV_per_atom_in_ranges_from_the_fermi_level": {"−1.5 to 0 eV": 0.35, "−0.3 to 0 eV": 0.46, "0 to 0.3 eV": 0.28, "0 to 1.5 eV": 0.1}, "shares_at_the_fermi_level_percent": {"Se 4p": 52, "Sn 5s": 27, "Y 4d": 9, "Sn 5p": 8, "the rest": 4}, "states_at_the_fermi_level_per_eV_per_atom_of_its_element": {"Y 4d": 0.22, "Sn 5s": 0.33, "Sn 5p": 0.099, "Se 4p": 0.32}}, "ground_state": {"method": "r²SCAN+rVV10", "program": "our DFT code", "energy_above_hull_meV_per_atom": 96, "magnetic_order": "none"}, "notes_on_the_results": {"notes": ["Part of Y 4d lies far down, among the s bands, which pull its lower mark down to −11.7 eV, and can pull its centre too, which comes out at −3.56 eV, so neither is given as a value.", "Part of Sn 5p lies far down, among the s bands, which pull its lower mark down to −13.3 eV, and can pull its centre too, which comes out at −5.09 eV, so neither is given as a value.", "Within 1.5 eV of the Fermi level the density of states, per eV and atom and averaged over about 0.1 eV, is highest (0.60) at the lower end of that range. Unaveraged, it is under 0.002, as in a gap or a very light band, from about +0.92 to +1.17 eV."]}, "run_times": {"this_property": ["Our DFT code, r²SCAN+rVV10 single point with density of states (14 atoms, 243 k-points, 1,445-point k-mesh for the density of states): 3.0 min on 16 vCPUs (Intel Xeon)."]}}